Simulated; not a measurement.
{"formula": "La4CuSi3", "space_group": "Pmm2", "property": "magnetic moments under pressure", "method": {"name": "r²SCAN, from cells of slightly less and more volume with the shape and atoms relaxed, at 0 K", "program": "dft", "known_error": "In our tests of r²SCAN on three strongly magnetic metals, the net moment's fall with pressure was within 12% of the measured one in two of them, but three times too small in YFe₂, and in 29 crystals whose d ln m/d ln V was 1 or more, another meta-GGA found no magnetic order in half, and typically differed by a factor of two in the rest."}, "notes": ["The remaining notes are on the crystal's structure and ground state.", "r²SCAN can give a metal moments that are too large, or that the real one lacks, and can choose the wrong order."], "caution": "Some of these results are doubtful; see the notes after them.", "values": {"log_moment_slope_with_log_volume": null, "hydrostatic_bulk_modulus_GPa": 58.5}, "structure": {"cell": {"a": 4.094, "b": 4.453, "c": 11.413}, "sites": [["La", "1a", 0, 0, 0], ["La", "1b", 0, 0.5, 0.5003], ["La", "1c", 0.5, 0, 0.2859], ["La", "1d", 0.5, 0.5, 0.7831], ["Cu", "1a", 0, 0, 0.6924], ["Si", "1b", 0, 0.5, 0.2073], ["Si", "1c", 0.5, 0, 0.5783], ["Si", "1d", 0.5, 0.5, 0.0781]], "relaxed_in": "r²SCAN", "starting_structure": "a calculated one from the Alexandria database"}, "ground_state": {"method": "r²SCAN", "program": "dft", "energy_above_hull_meV_per_atom": 61, "magnetic_order": "ferrimagnetic", "kind_of_order_is_decided_in_this_method": false}, "notes_on_the_results": {"notes": ["With 2% less and more volume (steps of 0.02 in ln V), and the shape and atoms relaxed, in the same magnetic order, the pressure changes by +1.20 and −1.14 GPa, which is a bulk modulus of 58.5 GPa. Each 1% of volume changes a by 0.33%, b by 0.22% and c by 0.45%.", "The integral of the spin density's size, which is 0.28 μB per atom, changes by −8.83% when squeezed and by +3.57% when stretched. Those make no single slope, as where the spin state changes. The squeezed side alone gives a d ln m/d ln V of 4.42 and the stretched side 1.79, and neither counts as a result.", "The remaining notes are on the crystal's structure and ground state.", "The magnetic order is undecided, since the lowest states are too close to rank with confidence."]}, "run_times": {"this_property": ["r²SCAN relaxation in a fixed cell, 8 runs (8 atoms, 432 k-points, spin-polarised): from 94 s (5 steps) to 6.2 min (8 steps) on 16 vCPUs, summing to 23 min."]}}